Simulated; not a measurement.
{"step": "Al(EtCp)Cl2* → Al(EtCp)Cl* + Cl*", "abbreviations": {"EtCp": "ethylcyclopentadienyl, C7H9"}, "face": "RuAl(110)", "about": "Part of a network of reactions for the thermal atomic layer deposition of RuAl on itself. The slab was cut from the crystal at rev-vdW-DF2's lattice (a = 2.993 Å), and is 6.3 Å thick, with its lowest 50% of atoms held and Al and Ru outermost. In rev-vdW-DF2 its surface energy is 42% above that of the lowest face that was tried, (100), at chemical potentials midway between those of the film's equilibria with its two neighbouring solids. In rev-vdW-DF2's tests of this slab with Cl, CO and an adatom, a finer k-mesh than the energies' moved an energy of adsorption by up to 0.007 eV (0.4%), a wider cell (where the site was the same) by 0.01 eV (0.6%), and more held layers by 0.05 eV (2.7%), where the percentages are of those energies' mean size. The clean slab has no moment in rev-vdW-DF2, but r²SCAN+rVV10 has a magnetic state that is 1 meV an atom lower, which isn't used.", "method": "Plane-wave PAW DFT in our DFT code. rev-vdW-DF2 made the structures and vibrations, from starts that learned potentials proposed, and r²SCAN+rVV10, optB88-vdW and RPBE are single points on those structures. optB88-vdW is close kin to rev-vdW-DF2, so their agreement shows little, and RPBE has no dispersion, so it binds large fragments too weakly. A star marks what is adsorbed. Each fragment is alone in its cell on a clean face, where a film that grows is crowded and rough. Energies are electronic, with no zero-point energy unless they say so. The slab is Al56Ru56, with its lowest 56 atoms held, in a cell of 1.77 nm² by 25 Å, with a dipole correction. Its k-mesh is 2×2 shifted for structures and 3×3 shifted for energies, which are extrapolated from a Gaussian smearing of 0.2 eV. Each energy had a search for lower electronic states. rev-vdW-DF2's also tested for a magnet, and the other methods have spin only where it found one. Wavenumbers are with the slab held still, so by the reduced mass the stretch of a bond to one of its atoms is too low, by up to about half where that atom is much the lighter. Reactants and products are each at their lowest found, and apart, from runs that aren't among those timed here. Free molecules and solids were relaxed in rev-vdW-DF2 too, in cells and meshes of their own, and each method has one cutoff for them and the slab. Atoms count as bonded within 1.22 times the sum of their covalent radii plus 0.1 Å, and hollows of different stacking aren't told apart.", "search": "The learned potential PET-MAD began 18 scans and 40 guesses with the bonds half made, and refined the lowest, which it also tried at 24 other places. Another learned potential climbed from 32 copies of the lowest tops. DFT tried 3 of the lowest paths, and a lower one may exist. Moves between sites and conformers are taken to be faster than the step. One calculator jumped between all these structures, which is the likely cause of any warning on its trajectory's energy.", "known_errors": ["Against 15 barriers of small molecules on Ru, Rh, Ir and NiAl, derived from measurements (three are those of functionals that match molecular beams, one of them RPBE), the mean absolute error was 0.41 eV (46% of the mean size) in rev-vdW-DF2, 0.50 (55%) in r²SCAN+rVV10, 0.35 (39%) in optB88-vdW and 0.16 (18%) in RPBE. On average rev-vdW-DF2 put the 7 from the gas 0.56 eV (77%) too low, the 5 splittings on the surface 0.29 eV (31%) too low and the 3 recombinations 0.28 eV (22%) too high. In rev-vdW-DF2, 29 differences between them of over 0.2 eV (0.87 on average) were 58% off, and 86% had the right sign. So rev-vdW-DF2 missed our pass mark (0.2 eV and 25%, with differences under 50% off and 85% right in sign). RPBE met it. Trends between faces are barely tested. No measured case had a halogen, a precursor or a large ligand, or was on Mo or a silicide.", "In all 26 whole reactions that were checked against tabulated enthalpies (of metal halides, carbonyls and RuO₄), all four methods put the way from the gaseous precursor to the film too far uphill, by a mean 1.6 to 1.9 eV a molecule (47% to 57% of the mean size). Their spread doesn't show this error, and how it's shared among the steps is unknown.", "A random 162 steps were searched again on PET-MAD alone, about three times as hard and from another seed. In rev-vdW-DF2 its top was over 0.1 eV lower (about 14% of a typical barrier) in 24, and that much higher in 11. Only 10 of the lower ones were converged saddles that lead to the products, and those were at most 0.5 eV lower.", "As a test of the program alone, VASP made r²SCAN+rVV10 single points on the same structures for 1099 steps of smaller fragments without spin. Its barriers differed from our DFT code's by a mean 0.004 eV (0.6% of their mean size), and by at most 0.03."], "outcome": "The top is a saddle that was converged on DFT's forces, with a negative curvature along its mode. DFT relaxations from its two sides gave the structures before and after it. Those could stop at 0.05 eV/Å, so either may be a shelf and no true minimum.", "top_above_the_reactants_eV": {"rev-vdW-DF2": 0.41, "r²SCAN+rVV10": 0.46, "optB88-vdW": 0.43, "RPBE": 0.46, "range": "0.05 eV, 11% of their mean size (0.05 eV without RPBE)"}, "top_above_the_free_molecule_eV": {"rev-vdW-DF2": -3.04, "r²SCAN+rVV10": -3.23, "optB88-vdW": -2.88, "RPBE": -0.68, "range": "2.55 eV, 104% of their mean size (0.35 eV without RPBE)", "signs": "agree"}, "reaction_energy_eV": {"rev-vdW-DF2": 0.16, "r²SCAN+rVV10": 0.22, "optB88-vdW": 0.22, "RPBE": 0.12, "range": "0.10 eV, 56% of their mean size (0.06 eV without RPBE)", "signs": "agree"}, "rates": {"about": "By transition-state theory, at kT/h over the highest in free energy of the top and the two sides, with no tunnelling, diffusion or count of equivalent paths. Where two fragments meet, a constant is per site, and is to be multiplied by both coverages. The adsorbate's atoms vibrate harmonically on a rigid slab, with imaginary modes and those under 50 cm⁻¹ raised to that, which understates the entropy of what is loosely bound.", "°C": [200, 300, 400], "forward": {"rev-vdW-DF2_zero_point_change_to_the_top_eV": -0.02, "rev-vdW-DF2_prefactor_over_the_top_at_300_°C_per_s": "4.5e+12", "log10_rate_constant_per_s": {"rev-vdW-DF2": [8.5, 9.2, 9.7], "r²SCAN+rVV10": [7.9, 8.7, 9.3], "optB88-vdW": [8.2, 9.0, 9.6], "RPBE": [7.9, 8.7, 9.3], "range": [0.6, 0.5, 0.4], "range_without_RPBE": [0.6, 0.5, 0.4]}}, "backward": {"rev-vdW-DF2_zero_point_change_to_the_top_eV": 0.01, "rev-vdW-DF2_prefactor_over_the_top_at_300_°C_per_s": "1.6e+12", "log10_rate_constant_per_s": {"rev-vdW-DF2": [9.4, 9.9, 10.3], "r²SCAN+rVV10": [9.5, 9.9, 10.3], "optB88-vdW": [9.8, 10.2, 10.5], "RPBE": [8.5, 9.1, 9.6], "range": [1.3, 1.1, 0.9], "range_without_RPBE": [0.4, 0.3, 0.2]}}, "from_the_gas": {"about": "Of an ideal gas that is trapped at every collision, and then either leaves or takes this step, on 15 sites a nm².", "collisions_per_site_and_s_at_10_Pa": [5800.0, 5300.0, 4900.0], "log10_chance_per_collision": {"rev-vdW-DF2": [0.0, 0.0, 0.0], "r²SCAN+rVV10": [0.0, 0.0, 0.0], "optB88-vdW": [0.0, 0.0, 0.0], "RPBE": [-0.1, -0.7, -1.4], "range": [0.1, 0.7, 1.4], "range_without_RPBE": [0.0, 0.0, 0.0]}}}, "in_rev-vdW-DF2": {"apart": {"Al(EtCp)Cl2*": "Al to 1 Al and 2 Ru; C to 1 Ru (×4); Cl to 1 Ru (×2)", "Al(EtCp)Cl*": "Al to 2 Al and 2 Ru; C to 1 Ru (×4); C to 1 Al", "Cl*": "Cl to 1 Al and 2 Ru"}, "along_the_path": {"before": {"eV_against_the_top_on_the_structures_mesh": -0.41, "parting_Al1–Cl18_Å": 2.21, "bonded": "Al to 1 Al and 2 Ru; C to 1 Ru (×4); Cl to 1 Ru (×2)"}, "top": {"eV_against_the_top_on_the_structures_mesh": 0.0, "parting_Al1–Cl18_Å": 2.77, "bonded": "Al to 1 Al and 2 Ru; C to 1 Ru (×4); Cl to 2 Ru; Cl to 1 Ru"}, "after": {"eV_against_the_top_on_the_structures_mesh": -0.03, "parting_Al1–Cl18_Å": 3.22, "bonded": "Al to 1 Al and 2 Ru; C to 1 Ru (×4); Cl to 2 Ru; Cl to 1 Ru"}}, "at_the_top": {"bonds_to_the_slab_Å": {"Al1–Ru(s)": [2.45, 2.67], "Al1–Al(s)": [2.59], "C9–Ru(s)": [2.3], "C10–Ru(s)": [2.25], "C12–Ru(s)": [2.23], "C14–Ru(s)": [2.31], "Cl18–Ru(s)": [2.47, 2.69], "Cl19–Ru(s)": [2.66]}, "own_bonds_Å": {"C2–C6": 1.52, "C6–C9": 1.52, "C9–C10": 1.44, "C10–C12": 1.49, "C12–C14": 1.43, "Al1–C16": 2.02, "C9–C16": 1.54, "C14–C16": 1.53, "Al1–Cl18": 2.77, "Al1–Cl19": 2.2}, "bader_charge_e": -0.44, "bader_charges_e": {"Al1": 1.92, "C2": 0.03, "C6": 0.06, "C9": -0.11, "C10": -0.17, "C12": -0.15, "C14": -0.14, "C16": -0.62, "Cl18": -0.59, "Cl19": -0.74}, "work_function_eV": {"clean": 4.91, "with_it": 4.5}, "d_band_centre_of_the_bonded_atoms_when_clean_eV": -0.83, "largest_move_of_a_slab_atom_Å": 0.19, "wavenumbers_cm-1": "97i 60 69 93 106 118 126 133 149 179 214 226 242 261 306 324 336 402 427 452 550 565 641 719 741 778 798 856 889 919 952 961 991 1013 1037 1040 1086 1147 1176 1241 1267 1300 1309 1323 1359 1366 1421 1425 2632 2807 2862 2961 2971 3018 3045 3065 3082", "structure_Å": "Al1 0.00 0.00 1.98; C2 -5.01 0.90 3.00; H3 -5.53 0.34 3.79; H4 -5.35 0.43 2.04; H5 -5.38 1.94 3.01; C6 -3.50 0.80 3.16; H7 -3.20 -0.26 3.04; H8 -3.27 1.03 4.22; C9 -2.59 1.69 2.33; C10 -2.87 3.09 2.15; H11 -3.80 3.55 2.52; C12 -1.61 3.87 2.17; H13 -1.58 4.88 2.57; C14 -0.52 2.94 2.29; H15 0.43 3.24 2.73; C16 -1.09 1.57 2.65; H17 -1.01 1.50 3.76; Cl18 -1.66 -2.20 2.23; Cl19 2.05 0.18 2.74; Al(s) -0.66 1.29 -0.17; Ru(s) 1.84 0.41 0.10; Ru(s) -0.71 -1.40 0.10; Ru(s) -3.09 2.13 0.13; Ru(s) -0.64 3.82 0.15; Ru(s) -3.03 -3.02 0.06"}}, "notes": ["Whatever has over nine atoms other than H is in a wider cell than the rest. Each energy is taken against its own cell's clean slab.", "No barrier was sought between the gas and its adsorbed state."], "doubts": ["Some of these results are doubtful; see the notes after them."], "notes_on_the_results": {"doubts": ["Al(EtCp)Cl2* has a ring that lies on the slab, and holds its Al by only one carbon, so it's well on the way to splitting.", "Al(EtCp)Cl* has a ring that lies on the slab, and holds its Al by only one carbon, so it's well on the way to splitting."]}, "run_times": ["a search for a fragment's poses with the learned potential PET-MAD (131 atoms): 1,632 s on 16 vCPUs (AMD EPYC).", "a search for a step's saddles with the learned potential PET-MAD (131 atoms): 714 s on 16 vCPUs (Intel Xeon).", "rev-vdW-DF2 search for a saddle and its ends in our DFT code, with the learned potential PET-MAD choosing the steps, 2 runs (131 atoms): 779 to 1,426 s each on 16 vCPUs (AMD EPYC, Intel Xeon).", "rev-vdW-DF2 relaxation of a slab in our DFT code (112 atoms): 59 s on 16 vCPUs (Intel Xeon).", "rev-vdW-DF2 single point on a slab in our DFT code, with a search for lower electronic states, 3 runs (112 to 131 atoms): 43 to 1,091 s each on 16 vCPUs (AMD EPYC, Intel Xeon).", "r²SCAN+rVV10 single point on a slab in our DFT code, with a search for lower electronic states, 2 runs (112 to 131 atoms): 177 to 338 s each on 16 vCPUs (AMD EPYC).", "optB88-vdW single point on a slab in our DFT code, with a search for lower electronic states, 2 runs (112 to 131 atoms): 97 to 302 s each on 16 vCPUs (AMD EPYC, Intel Xeon).", "RPBE single point on a slab in our DFT code, with a search for lower electronic states, 2 runs (112 to 131 atoms): 69 to 88 s each on 16 vCPUs (AMD EPYC, Intel Xeon).", "searches for saddles and their ends with a learned potential, and not DFT (131 atoms): 21 s on one shared H100.", "rev-vdW-DF2 force constants of an adsorbate by finite differences in our DFT code, 4 runs (131 atoms): 851 to 2,116 s each on 16 vCPUs (AMD EPYC, Intel Xeon)."]}